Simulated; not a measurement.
{"formula": "CsAgHgS2", "space_group": "Cmme", "property": "band gap", "method": {"name": "HSE06, without phonons or spin–orbit coupling, but for the values that name the coupling", "program": "dft", "known_error": "In our tests on 80 compounds of Cu or Ag, HSE06 missed the measured gap by 0.35 eV on average, and was usually too narrow."}, "notes": ["The change that spin–orbit coupling makes to the gap is from HSE06 made self-consistent with it.", "Coordinates of k are in the reciprocal axes of the conventional cell."], "values": {"band_gap_eV": 2.29, "gap_type": "indirect", "valence_top_at": "zone-boundary point k = (0, 0, 0.5)", "conduction_bottom_at": "Γ", "least_direct_gap_eV": 2.7, "least_direct_gap_at": "zone-boundary point k = (0, 0, 0.5)", "band_gap_with_spin_orbit_eV": 2.28, "least_direct_gap_with_spin_orbit_eV": 2.68}, "structure": {"cell": {"a": 6.406, "b": 13.988, "c": 6.214}, "sites": [["Cs", "4g", 0, 0.25, 0.2394], ["Ag", "4c", 0, 0, 0], ["Hg", "4b", 0.25, 0, 0.5], ["S", "8m", 0, 0.1128, 0.7172]], "relaxed_in": "r²SCAN+rVV10", "starting_structure": "a calculated one, made by putting other elements into a structure from the Materials Project or the Crystallography Open Database and relaxing it with the learned potential PET-OMat"}, "ground_state": {"method": "r²SCAN+rVV10", "program": "dft", "energy_above_hull_meV_per_atom": 33, "band_gap_eV": 1.68, "band_gap_with_spin_orbit_eV": 1.67, "magnetic_order": "none"}, "notes_on_the_results": {"notes": ["The remaining notes are on the crystal's structure and ground state.", "The crystal lies 33 meV per atom above another structure of this formula, one from Alexandria in space group Cmme too but with its atoms arranged differently."]}, "run_times": {"this_property": ["HSE06 single point with band energies, 2 runs (10 atoms): 26 s (36 k-points, bands at 3 k-points) and 28 s (3×3×3 k-mesh, bands at 1 k-point) on 16 vCPUs (Intel Xeon).", "HSE06+SOC single point with band energies (10 atoms, 3×3×3 k-mesh, bands at 1 k-point): 96 s on 16 vCPUs (Intel Xeon).", "Together these used 40 vCPU-minutes."]}}